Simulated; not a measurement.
{"material": "RhGa on GaN(000-1)", "family": "contacts to nitride semiconductors", "design": {"semiconductor": "GaN", "face": "(000-1)", "contact": "RhGa"}, "name": "RhGa on GaN(000-1)", "semiconductor": "GaN", "semiconductor_face": "(000-1)", "contact": "RhGa", "contact_structure": "relaxed from COD 1540930", "contact_space_group": "Pm-3m", "spin": "none, so any magnetic order is left out", "terminating_element": null, "segregated_element": null, "method": "Periodic cells of alternating semiconductor and contact, each with two interfaces and its own orientation of the contact, which takes the strain. The learned potential PET-MAD chose each cell's endings and arrangement. Our DFT code then relaxed all but the semiconductor's middle in r²SCAN (PAW, 480 eV). A barrier joins r²SCAN's Fermi level to the bulk's HSE06 band edges through the electrostatic potential in that middle, with spin–orbit coupling in the valence edge. It is the named face's, and the interface energy is the mean of that face's and the opposite one's. The interface energy is against the bulk semiconductor and the strained contact, whose strain energy is the learned potential's, at the chemical potentials given, which are in the middle of any range that is left free, and against the pure element for any added atoms. That with no reservoir has each cell at the potentials that favour it least, of those that the two crystals allow. A relaxation has settled once its forces are under 0.12 eV/Å and the next step promises under 0.03 eV, or once they are under 0.35 eV/Å and two steps have gained under 0.03 eV.", "check_against_measurements": {"summary": "This method failed its comparison with measurements on such contacts. Against published electron barriers of 13 contacts on GaN and AlN, it was 1.16 eV off (root mean square), though studies of n-type and p-type layers differ by more than that among themselves. Within one study, the difference between two contacts was 1.00 eV off, which is worse than the 0.42 eV of predicting none. AlGaN₂, BN, most compounds and interface energies are unchecked. That comparison came before the search was made to favour stoichiometric faces, and a rerun of most of its cases was still worse than predicting none. The calculated gaps of GaN and AlN are 3.15 and 5.61 eV, against a measured 3.43 (Liu et al., MRS Proceedings) and 6.02 (Physical Review B 82, 075208, 2010). So these values are this method's, and aren't known to be a real contact's.", "properties": {}}, "notes": ["with one cell, the barrier is that of the arrangement found, and another search could give a different one", "on this polar face the barrier is rough, as the potential's slope in the semiconductor's middle is followed in a straight line to the face", "every interface is clean and at 0 K; the search lets the outer 3 to 4 Å of each crystal mix, which for a reactive metal can take up most or all of the contact, as that may be only 11 Å thick", "the search is short and can miss the lowest arrangement, and the barriers have no image lowering or band bending", "the k-mesh is shifted to leave out the zone's centre, so states at a band's very edge aren't sampled; a negative barrier means that the Fermi level lies in the band, and its size is rough", "VASP supplied the band edges' small steps from the k-mesh to the true extrema, and the spin–orbit shift", "in choosing the cells, any more or less N than a stoichiometric face has was priced at whichever end of the semiconductor's range of chemical potentials favours it least", "the search could add or remove outer atoms, so the element that meets the contact needn't be the one that usually ends this face"], "electron_barrier_eV": 2.02, "hole_barrier_eV": 1.14, "hse06_band_gap_eV": 3.15, "interface_energy_J_per_m2": 1.96, "interface_energy_with_no_reservoir_J_per_m2": 2.04, "values_are": "means over the cells", "cells_without_a_result": 0, "barrier_standard_error_eV": 0.27, "barrier_standard_error_is": "from the 0.27 eV by which such a contact's cells usually scatter", "chemical_potentials_against_the_elements_eV": {"Ga": -0.65, "N": -0.65, "Rh": -0.8}, "cells": [{"contact_face": "(111)", "contact_strains_percent": [-0.7, -0.7], "area_angstrom2": 61.6, "formula": "Ga90N63Rh26", "electron_barrier_eV": 2.02, "hole_barrier_eV": 1.14, "interface_energy_J_per_m2": 1.96, "rough_electron_barrier_at_the_opposite_face_eV": 0.53, "k_mesh": [4, 4, 1], "largest_force_eV_per_angstrom": 0.081, "relaxation_settled": true, "thickest_mixed_layer_angstrom": 0.0, "contact_atoms": 53, "contact_atoms_over_3.6_angstrom_from_the_semiconductors": 36, "structure_from_the_learned_potential": {"lattice_angstrom": [[6.377, 5.523, 0.0], [-7.971, 2.761, 0.0], [-0.795, -2.287, 36.044]], "species": ["Ga", "Ga", "Ga", "Ga", "Rh", "Rh", "Rh", "Rh", "Ga", "Ga", "Ga", "Ga", "Rh", "Rh", "Rh", "Ga", "Ga", "Ga", "Ga", "Ga", "Ga", "Ga", "N", "N", "N", "N", "N", "N", "N", "Ga", "Ga", "Ga", "Ga", "Ga", "Ga", "Ga", "N", "N", "N", "N", "N", "N", "N", "Ga", "Ga", "Ga", "Ga", "Ga", "Ga", "Ga", "N", "N", "N", "N", "N", "N", "N", "Ga", "Ga", "Ga", "Ga", "Ga", "Ga", "Ga", "N", "N", "N", "N", "N", "N", "N", "Ga", "Ga", "Ga", "Ga", "Ga", "Ga", "Ga", "N", "N", "N", "N", "N", "N", "N", "Ga", "Ga", "Ga", "Ga", "Ga", "Ga", "Ga", "N", "N", "N", "N", "N", "N", "N", "Ga", "Ga", "Ga", "Ga", "Ga", "Ga", "Ga", "N", "N", "N", "N", "N", "N", "N", "Ga", "Ga", "Ga", "Ga", "Ga", "Ga", "Ga", "N", "N", "N", "N", "N", "N", "N", "Ga", "Ga", "Ga", "Ga", "Ga", "Ga", "N", "Ga", "N", "N", "N", "N", "N", "N", "Ga", "Ga", "Ga", "Rh", "Rh", "Rh", "Ga", "Ga", "Ga", "Ga", "Rh", "Rh", "Rh", "Rh", "Ga", "Ga", "Ga", "Ga", "Rh", "Rh", "Rh", "Rh", "Ga", "Ga", "Ga", "Ga", "Rh", "Rh", "Rh", "Rh", "Ga", "Ga", "Ga", "Ga", "Rh", "Rh", "Rh", "Rh"], "cartesian_positions_angstrom": [[-3.188, 2.742, -15.265], [0.779, 1.367, -15.263], [3.982, 4.143, -15.263], [-0.008, 5.512, -15.028], [-4.789, 4.59, -14.484], [2.351, 5.963, -14.365], [-0.797, 3.241, -14.367], [-1.582, 7.329, -14.363], [1.574, 3.672, -13.42], [-5.584, 2.282, -13.417], [-2.397, 5.058, -13.416], [-1.601, 0.908, -13.246], [-3.192, 2.788, -12.82], [0.825, 1.348, -12.819], [3.936, 4.112, -12.819], [-1.638, 2.734, -10.778], [3.231, 5.492, -10.774], [0.002, 0.047, -10.774], [1.58, 2.708, -10.751], [-4.729, 2.77, -10.747], [-3.223, 5.557, -10.746], [0.0, 5.519, -10.405], [-0.03, 3.657, -10.104], [-1.596, 6.476, -10.104], [1.627, 6.423, -10.102], [-6.333, 3.641, -10.036], [3.135, 3.659, -10.034], [-3.176, 3.734, -10.033], [-1.595, 0.917, -10.028], [-1.594, 0.917, -8.091], [-6.366, 3.667, -8.081], [3.174, 3.674, -8.08], [-3.183, 3.693, -8.08], [-0.01, 3.647, -8.089], [1.626, 6.446, -8.087], [-1.615, 6.464, -8.088], [-0.0, 5.518, -7.52], [1.584, 2.749, -7.463], [-3.191, 5.532, -7.463], [-4.771, 2.753, -7.463], [-1.601, 2.756, -7.46], [0.002, 0.002, -7.461], [3.192, 5.513, -7.46], [-4.779, 2.759, -5.499], [-3.188, 5.525, -5.498], [-1.595, 2.76, -5.499], [0.0, 5.522, -5.521], [0.001, 0.001, -5.5], [1.592, 2.758, -5.499], [3.191, 5.52, -5.499], [-6.375, 3.679, -4.876], [3.186, 3.679, -4.876], [-3.188, 3.682, -4.876], [-1.59, 6.441, -4.883], [-1.594, 0.919, -4.875], [-0.001, 3.685, -4.883], [1.591, 6.438, -4.883], [-6.377, 3.682, -2.917], [3.188, 3.682, -2.917], [-3.188, 3.682, -2.917], [-1.594, 6.443, -2.917], [-1.594, 0.92, -2.917], [0.0, 3.682, -2.917], [1.594, 6.443, -2.917], [-4.783, 2.761, -2.277], [-3.188, 5.522, -2.277], [-1.594, 2.761, -2.277], [0.0, 5.522, -2.277], [0.0, 0.0, -2.277], [1.594, 2.761, -2.277], [3.188, 5.522, -2.277], [-4.783, 2.761, -0.32], [-3.188, 5.522, -0.32], [-1.594, 2.761, -0.32], [0.0, 5.522, -0.32], [0.0, 0.0, -0.32], [1.594, 2.761, -0.32], [3.188, 5.522, -0.32], [-6.377, 3.682, 0.32], [3.188, 3.682, 0.32], [-3.188, 3.682, 0.32], [-1.594, 6.443, 0.32], [-1.594, 0.92, 0.32], [0.0, 3.682, 0.32], [1.594, 6.443, 0.32], [-6.377, 3.682, 2.277], [3.188, 3.682, 2.277], [-3.188, 3.682, 2.277], [-1.594, 6.443, 2.277], [-1.594, 0.92, 2.277], [0.0, 3.682, 2.277], [1.594, 6.443, 2.277], [-4.783, 2.761, 2.917], [-3.188, 5.522, 2.917], [-1.594, 2.761, 2.917], [0.0, 5.522, 2.917], [0.0, 0.0, 2.917], [1.594, 2.761, 2.917], [3.188, 5.522, 2.917], [-4.787, 2.764, 4.872], [-3.185, 5.521, 4.872], [-1.591, 2.768, 4.875], [0.001, 5.525, 4.863], [0.003, -0.002, 4.875], [1.598, 2.768, 4.872], [3.184, 5.525, 4.875], [-6.376, 3.692, 5.508], [3.195, 3.679, 5.509], [-3.196, 3.68, 5.508], [-1.589, 6.434, 5.511], [-1.594, 0.923, 5.486], [0.007, 3.694, 5.511], [1.582, 6.446, 5.511], [-3.199, 3.674, 7.465], [3.204, 3.682, 7.466], [-6.381, 3.7, 7.465], [-1.566, 6.418, 7.473], [0.011, 3.724, 7.473], [1.556, 6.437, 7.474], [-1.594, 0.924, 7.437], [-1.581, 2.776, 8.035], [-1.591, 8.27, 8.037], [3.172, 5.531, 8.038], [-3.172, 5.511, 8.109], [1.598, 2.787, 8.11], [-4.804, 2.757, 8.111], [0.0, 5.526, 8.218], [-1.525, 2.731, 9.971], [-1.659, 8.251, 9.973], [3.189, 5.605, 9.974], [-3.108, 5.489, 10.062], [1.589, 2.853, 10.063], [-4.854, 2.718, 10.064], [-1.593, 0.928, 10.537], [0.002, 5.528, 10.316], [-3.212, 3.619, 10.608], [-6.424, 3.742, 10.61], [3.26, 3.7, 10.606], [-0.043, 3.648, 10.812], [-1.605, 6.506, 10.81], [1.651, 6.429, 10.812], [-3.046, 2.822, 12.301], [3.864, 4.228, 12.304], [0.779, 1.239, 12.304], [2.343, 6.148, 13.045], [-1.709, 7.244, 13.048], [-0.635, 3.187, 13.056], [-1.594, 0.922, 13.701], [-2.268, 5.022, 13.852], [1.569, 3.818, 13.852], [-5.681, 2.218, 13.85], [3.918, 4.142, 14.768], [-3.155, 2.826, 14.768], [0.833, 1.328, 14.77], [-0.001, 5.526, 14.894], [-1.625, 7.362, 15.6], [2.402, 6.019, 15.597], [-4.783, 4.606, 15.471], [-0.777, 3.2, 15.613], [1.613, 3.642, 16.514], [-2.443, 5.08, 16.515], [-1.599, 0.918, 16.54], [-5.551, 2.341, 16.502], [3.974, 4.148, 17.367], [-0.005, 5.519, 17.366], [0.795, 1.381, 17.359], [-3.179, 2.774, 17.358], [-0.797, 3.237, 18.208], [-4.789, 4.599, 18.23], [2.366, 5.99, 18.202], [-1.58, 7.357, 18.203], [1.585, 3.683, 19.125], [-2.396, 5.06, 19.126], [-1.594, 0.93, 19.118], [-5.581, 2.308, 19.093], [-3.158, 2.766, 19.928], [0.767, 1.404, 19.927], [-0.017, 5.496, 19.936], [3.982, 4.154, 19.92]]}, "structure_relaxed_in_r2scan": {"lattice_angstrom": [[6.377, 5.523, 0.0], [-7.971, 2.761, 0.0], [-0.8, -2.295, 36.021]], "species": ["Ga", "Ga", "Ga", "Ga", "Rh", "Rh", "Rh", "Rh", "Ga", "Ga", "Ga", "Ga", "Rh", "Rh", "Rh", "Ga", "Ga", "Ga", "Ga", "Ga", "Ga", "Ga", "N", "N", "N", "N", "N", "N", "N", "Ga", "Ga", "Ga", "Ga", "Ga", "Ga", "Ga", "N", "N", "N", "N", "N", "N", "N", "Ga", "Ga", "Ga", "Ga", "Ga", "Ga", "Ga", "N", "N", "N", "N", "N", "N", "N", "Ga", "Ga", "Ga", "Ga", "Ga", "Ga", "Ga", "N", "N", "N", "N", "N", "N", "N", "Ga", "Ga", "Ga", "Ga", "Ga", "Ga", "Ga", "N", "N", "N", "N", "N", "N", "N", "Ga", "Ga", "Ga", "Ga", "Ga", "Ga", "Ga", "N", "N", "N", "N", "N", "N", "N", "Ga", "Ga", "Ga", "Ga", "Ga", "Ga", "Ga", "N", "N", "N", "N", "N", "N", "N", "Ga", "Ga", "Ga", "Ga", "Ga", "Ga", "Ga", "N", "N", "N", "N", "N", "N", "N", "Ga", "Ga", "Ga", "Ga", "Ga", "Ga", "N", "Ga", "N", "N", "N", "N", "N", "N", "Ga", "Ga", "Ga", "Rh", "Rh", "Rh", "Ga", "Ga", "Ga", "Ga", "Rh", "Rh", "Rh", "Rh", "Ga", "Ga", "Ga", "Ga", "Rh", "Rh", "Rh", "Rh", "Ga", "Ga", "Ga", "Ga", "Rh", "Rh", "Rh", "Rh", "Ga", "Ga", "Ga", "Ga", "Rh", "Rh", "Rh", "Rh"], "cartesian_positions_angstrom": [[-3.188, 2.734, -15.263], [0.765, 1.375, -15.27], [3.986, 4.151, -15.249], [-0.01, 5.516, -14.998], [-4.793, 4.596, -14.437], [2.354, 5.952, -14.323], [-0.812, 3.249, -14.33], [-1.578, 7.338, -14.321], [1.57, 3.669, -13.42], [-5.568, 2.283, -13.406], [-2.4, 5.068, -13.423], [-1.604, 0.916, -13.279], [-3.184, 2.793, -12.819], [0.821, 1.347, -12.827], [3.948, 4.12, -12.795], [-1.64, 2.738, -10.807], [3.225, 5.51, -10.792], [0.001, 0.045, -10.801], [1.577, 2.708, -10.766], [-4.741, 2.774, -10.759], [-3.215, 5.55, -10.744], [0.001, 5.519, -10.381], [-0.03, 3.654, -10.101], [-1.6, 6.478, -10.097], [1.627, 6.432, -10.092], [-6.339, 3.646, -10.036], [3.137, 3.666, -10.056], [-3.181, 3.732, -10.035], [-1.594, 0.92, -10.04], [-1.594, 0.921, -8.106], [-6.369, 3.672, -8.093], [3.176, 3.68, -8.1], [-3.185, 3.692, -8.091], [-0.012, 3.646, -8.096], [1.628, 6.451, -8.09], [-1.617, 6.47, -8.091], [-0.001, 5.521, -7.516], [1.588, 2.755, -7.467], [-3.192, 5.534, -7.466], [-4.773, 2.758, -7.46], [-1.601, 2.758, -7.459], [0.001, 0.008, -7.458], [3.194, 5.516, -7.462], [-4.781, 2.76, -5.5], [-3.189, 5.525, -5.502], [-1.596, 2.76, -5.501], [-0.0, 5.522, -5.522], [-0.0, 0.002, -5.501], [1.593, 2.761, -5.503], [3.19, 5.521, -5.502], [-6.376, 3.682, -4.878], [3.187, 3.681, -4.878], [-3.188, 3.684, -4.878], [-1.59, 6.442, -4.884], [-1.595, 0.92, -4.875], [-0.0, 3.686, -4.884], [1.591, 6.439, -4.884], [-6.377, 3.682, -2.917], [3.188, 3.682, -2.917], [-3.188, 3.682, -2.917], [-1.594, 6.443, -2.917], [-1.594, 0.92, -2.917], [0.0, 3.682, -2.917], [1.594, 6.443, -2.917], [-4.783, 2.761, -2.277], [-3.188, 5.522, -2.277], [-1.594, 2.761, -2.277], [0.0, 5.522, -2.277], [0.0, 0.0, -2.277], [1.594, 2.761, -2.277], [3.188, 5.522, -2.277], [-4.783, 2.761, -0.32], [-3.188, 5.522, -0.32], [-1.594, 2.761, -0.32], [0.0, 5.522, -0.32], [0.0, 0.0, -0.32], [1.594, 2.761, -0.32], [3.188, 5.522, -0.32], [-6.377, 3.682, 0.32], [3.188, 3.682, 0.32], [-3.188, 3.682, 0.32], [-1.594, 6.443, 0.32], [-1.594, 0.92, 0.32], [0.0, 3.682, 0.32], [1.594, 6.443, 0.32], [-6.377, 3.682, 2.277], [3.188, 3.682, 2.277], [-3.188, 3.682, 2.277], [-1.594, 6.443, 2.277], [-1.594, 0.92, 2.277], [0.0, 3.682, 2.277], [1.594, 6.443, 2.277], [-4.783, 2.761, 2.917], [-3.188, 5.522, 2.917], [-1.594, 2.761, 2.917], [0.0, 5.522, 2.917], [0.0, 0.0, 2.917], [1.594, 2.761, 2.917], [3.188, 5.522, 2.917], [-4.786, 2.763, 4.875], [-3.184, 5.521, 4.875], [-1.59, 2.768, 4.88], [0.001, 5.525, 4.867], [0.004, -0.003, 4.88], [1.598, 2.768, 4.875], [3.185, 5.525, 4.88], [-6.375, 3.692, 5.505], [3.196, 3.68, 5.505], [-3.193, 3.681, 5.505], [-1.588, 6.435, 5.511], [-1.592, 0.923, 5.486], [0.008, 3.693, 5.508], [1.584, 6.447, 5.509], [-3.197, 3.676, 7.464], [3.207, 3.681, 7.464], [-6.378, 3.701, 7.464], [-1.565, 6.419, 7.476], [0.014, 3.723, 7.472], [1.559, 6.438, 7.473], [-1.591, 0.925, 7.439], [-1.58, 2.777, 8.033], [-1.587, 8.274, 8.037], [3.177, 5.531, 8.032], [-3.17, 5.51, 8.11], [1.604, 2.787, 8.107], [-4.802, 2.76, 8.107], [0.004, 5.526, 8.208], [-1.524, 2.736, 9.972], [-1.652, 8.253, 9.978], [3.188, 5.603, 9.97], [-3.106, 5.492, 10.068], [1.588, 2.855, 10.064], [-4.848, 2.717, 10.064], [-1.592, 0.929, 10.544], [0.004, 5.529, 10.312], [-3.21, 3.617, 10.627], [-6.417, 3.747, 10.624], [3.263, 3.701, 10.622], [-0.036, 3.648, 10.797], [-1.604, 6.505, 10.794], [1.654, 6.435, 10.794], [-3.025, 2.788, 12.303], [3.863, 4.268, 12.306], [0.794, 1.23, 12.321], [2.342, 6.152, 13.077], [-1.729, 7.249, 13.051], [-0.633, 3.162, 13.066], [-1.603, 0.919, 13.726], [-2.284, 5.015, 13.846], [1.578, 3.812, 13.853], [-5.695, 2.222, 13.848], [3.937, 4.134, 14.784], [-3.151, 2.824, 14.79], [0.809, 1.327, 14.794], [-0.012, 5.519, 14.895], [-1.631, 7.356, 15.589], [2.393, 6.008, 15.595], [-4.8, 4.596, 15.44], [-0.782, 3.199, 15.608], [1.618, 3.641, 16.51], [-2.452, 5.071, 16.518], [-1.607, 0.916, 16.527], [-5.556, 2.335, 16.497], [3.968, 4.138, 17.364], [-0.012, 5.514, 17.365], [0.793, 1.378, 17.363], [-3.193, 2.77, 17.368], [-0.805, 3.234, 18.192], [-4.799, 4.587, 18.232], [2.359, 5.986, 18.198], [-1.583, 7.356, 18.19], [1.568, 3.673, 19.128], [-2.394, 5.052, 19.129], [-1.604, 0.932, 19.12], [-5.588, 2.302, 19.1], [-3.164, 2.764, 19.944], [0.751, 1.401, 19.938], [-0.021, 5.493, 19.952], [3.973, 4.144, 19.909]]}}], "notes_on_the_results": {"notes": ["the search could add or remove atoms at the chemical potentials given, as if from a reservoir, and the interface energy includes what that gained; had the two crystals been their only source, with pure elements left over, the same cells would give 2.04 J/m², or less if those elements reacted in turn"]}, "run_times": ["structure search with the learned potential PET-MAD (179 atoms): 702 s on 16 vCPUs (AMD EPYC).", "r²SCAN relaxation in our DFT code (179 atoms): 189 s on 16 vCPUs (AMD EPYC).", "r²SCAN single point in our DFT code (179 atoms): 880 s on 16 vCPUs (AMD EPYC)."]}